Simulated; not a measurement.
{"formula": "Sc2CoZn", "space_group": "Cmcm", "property": "magnetic ordering temperature, exchange couplings and magnons", "method": {"name": "r²SCAN linear response, with a classical Monte Carlo", "program": "The DFT code and UppASD 6.0.2"}, "notes": ["The spins are turned slightly, with all the electrons free to relax, and the energy is mapped on E = −Σ J e·e over pairs of unit vectors, so a positive J favours parallel spins.", "The Curie–Weiss temperature is much rougher than an ordering temperature, and can have the wrong sign where couplings compete.", "A coupling's neighbours are the number of such pairs that an atom of its first site has, on average.", "The remaining notes are on the crystal's structure and ground state.", "r²SCAN puts the magnetic metals Cr, Fe and Co too low in energy beside many of their compounds, so one that has been made can seem unstable, most of all where that element is among its competing phases.", "r²SCAN can give a metal moments that are too large, or that the real one lacks, and can choose the wrong order."], "caution": "Some of these results are doubtful; see the notes after them.", "values": {"curie_temperature_K": 322, "mean_field_temperature_K": 507, "curie_weiss_temperature_K": 507, "model_keeps_the_order": true, "magnon_bandwidth_meV": 333, "mean_spins_by_hirshfeld_partitioning_μB": {"Co": 1.33}, "chief_couplings": [{"pair": "Co–Co", "distance_Å": 3.28, "neighbours": 2, "J_meV": 41.8}, {"pair": "Co–Co", "distance_Å": 4.58, "neighbours": 6, "J_meV": 4.8}, {"pair": "Co–Co", "distance_Å": 5.65, "neighbours": 4, "J_meV": 1.6}, {"pair": "Co–Co", "distance_Å": 6.46, "neighbours": 2, "J_meV": -1.7}, {"pair": "Co–Co", "distance_Å": 7.27, "neighbours": 2, "J_meV": 1.8}, {"pair": "Co–Co", "distance_Å": 7.27, "neighbours": 8, "J_meV": 1.3}, {"pair": "Co–Co", "distance_Å": 7.27, "neighbours": 2, "J_meV": -1.0}, {"pair": "Co–Co", "distance_Å": 7.93, "neighbours": 4, "J_meV": 1.3}, {"pair": "Co–Co", "distance_Å": 7.93, "neighbours": 4, "J_meV": -0.6}]}, "structure": {"cell": {"a": 6.465, "b": 9.258, "c": 4.586}, "sites": [["Sc", "8g", 0.2396, 0.1241, 0.25], ["Co", "4c", 0, 0.8731, 0.25], ["Zn", "4c", 0, 0.3739, 0.25]], "relaxed_in": "r²SCAN", "starting_structure": "a calculated one from the Open Quantum Materials Database"}, "ground_state": {"method": "r²SCAN", "program": "dft", "energy_above_hull_meV_per_atom": 35, "magnetic_order": "ferromagnetic"}, "notes_on_the_results": {"notes": ["In this calculation it is a metal. The moment on Sc (0.35 μB) counts as induced, and not as a spin. Induced moments are by Hirshfeld's partitioning. The spins of Co are given the atoms' own moments, by Hirshfeld's partitioning, since the DFT code's figure for the moment that turns with each is much smaller, or of the other sign. The magnons depend on that choice, and are rough.", "All of one atom's couplings add up to: Co +131 meV. The model fades them out between 12 and 24 Å, and each sum is of the faded ones, though the chief couplings are given whole.", "In the model this order is stable against every small turn, so no spiral, canting or other order lies lower.", "In one direction its order has next to no stiffness, since its layers or chains are hardly coupled or since couplings cancel, and a lone layer or chain of such spins never quite orders. So the Monte Carlo's figure is only an estimate: the temperature at which the order spreads across the finite sample that was simulated, or across one of its layers. Whether and where the real crystal orders would depend on its anisotropy and on quantum fluctuations, which are left out.", "The magnons are from linear spin-wave theory without anisotropy, and the stiffness D of ħω = Dq² is 845 meV Å², the geometric mean of three principal values that run from 58 to 3800. That is an exchange stiffness A of 2.6 pJ/m. The stiffness is for the crystal's own net moment, which is 0.39 times the sum of the model's spins. With the two so far apart, neither stiffness is given as a value. The higher magnons would be broadened by the electrons' spin flips.", "The response is on a k-mesh of 756 points, with a smearing of 0.1 eV.", "A metal's distant couplings converge slowly. In our test on 142 metals of up to 16 atoms, by the force theorem, a k-mesh 1.5 times as fine, with the couplings faded out by 36 Å, changed the mean-field temperature by a median 1%. It changed those stiffnesses and magnon speeds that we would give as values by a median 3%, and one in ten by over 14%, and it reversed the order's stability against small turns in 9 of the metals.", "The remaining notes are on the crystal's structure and ground state.", "The crystal lies 35 meV per atom above another structure of this formula, one from Alexandria in space group P4/mmm."]}, "run_times": {"this_property": ["r²SCAN single point (8 atoms, 96 k-points, spin-polarised, light settings): 15 s on 4 vCPUs (Intel Xeon).", "r²SCAN single point with exchange couplings (8 atoms, 756 k-points, spin-polarised): 12 min on 8 vCPUs (Intel Xeon).", "UppASD, classical Heisenberg Monte Carlo temperature scan with the model's ground state and spin waves (2 spins and 880 couplings per cell, supercells of some thousands of spins): 4.5 min on 2 vCPUs (Intel Xeon).", "Together these used 1.7 vCPU-hours."]}}